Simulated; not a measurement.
{"formula": "Zr3Al", "space_group": "Pm-3m", "property": "relaxed structure and ground state", "method": {"name": "r²SCAN", "program": "dft", "in_general": "The crystal is relaxed with density functional theory in a plane-wave PAW code, using r²SCAN, a meta-GGA functional, with spin. DFT starts from a learned potential's guess (PET-MAD or PET-OMat) where that lies near the starting structure, and from the starting structure too where the guess goes far. A few collinear magnetic orders are tried wherever a moment survives, and the relaxation keeps the starting symmetry unless such an order lowers it. All this is at 0 K, for perfectly ordered crystals, without zero-point energy, spin–orbit coupling, a Hubbard U or long-range dispersion forces."}, "values": {"volume_Å3_per_atom": 20.96, "density_g_per_cm3": 5.95, "formation_energy_eV_per_atom": -0.309, "cohesive_energy_eV_per_atom": 5.48, "band_gap_eV": 0.0, "magnetic_order": "none"}, "structure": {"cell": {"a": 4.377}, "sites": [["Zr", "3c", 0, 0.5, 0.5], ["Al", "1a", 0, 0, 0]], "relaxed_in": "r²SCAN", "starting_structure": "a calculated one from the Materials Project", "before_relaxation": {"space_group": "Pm-3m", "cell": {"a": 4.377}, "sites": [["Zr", "3c", 0, 0.5, 0.5], ["Al", "1a", 0, 0, 0]]}}, "notes_on_the_results": {"notes": ["Relaxed Zr₃Al: space group Pm-3m, 4 atoms in the primitive cell, 20.96 Å³ per atom, 5.95 g/cm³", "Neighbours: Zr has 8 Zr at 3.09 Å and 4 Al at 3.09 Å [cuboctahedron]. Al has 12 Zr at 3.09 Å [cuboctahedron].", "Formation energy: −0.309 eV per atom, from ω-Zr (space group P6/mmm, lower in r²SCAN than its usual form) and fcc Al (space group Fm-3m).", "Magnetism: no moments. No lower state came from starting with parallel or opposed spins.", "Band gap (r²SCAN): none, so it is a metal. The density of states at the Fermi level, averaged over about 0.1 eV, is 0.68 per eV per atom."]}, "run_times": {"this_calculation": ["r²SCAN single point, 10 runs: from 4 s (4 atoms, 500 k-points, light settings) to 20 s (8 atoms, 216 k-points, spin-polarised, light settings) on 4 vCPUs, summing to 79 s.", "r²SCAN relaxation, 2 runs (4 atoms): 5 s (500 k-points, 5 steps) and 8 s (2,916 k-points, 4 steps) on 4 vCPUs (AMD EPYC).", "r²SCAN single point with band energies (4 atoms, 9×9×9 k-mesh, bands at 118 k-points): 6 s on 4 vCPUs (AMD EPYC).", "Together these used 6.5 vCPU-minutes."]}}